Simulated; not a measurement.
{"formula": "GdFe3(BO3)4", "space_group": "R32", "property": "band gap", "method": {"name": "HSE06, without phonons or spin–orbit coupling", "program": "dft", "known_error": "In our tests on 44 magnetic insulators of 3d metals, HSE06 missed the measured gap, mostly an edge of absorption, by 0.7 eV on average, and was usually too wide."}, "notes": ["Whether the gap is direct is judged in the zone of the magnetic cell, which is twice as large as the crystal's primitive cell and folds its bands.", "Excitations within a partly filled d shell can absorb light far below this gap.", "HSE06 with spin–orbit coupling isn't set up here for magnets.", "The remaining notes are on the crystal's structure and ground state.", "r²SCAN+U can choose the wrong magnetic order, or give one to a crystal that really has none."], "structure": {"cell": {"a": 9.578, "c": 7.6}, "sites": [["Gd", "3a", 0, 0, 0], ["Fe", "9d", 0.5488, 0, 0], ["B", "3b", 0, 0, 0.5], ["B", "9e", 0.4489, 0, 0.5], ["O", "9e", 0.5923, 0, 0.5], ["O", "9e", 0.8562, 0, 0.5], ["O", "18f", 0.0237, 0.2112, 0.1826]], "relaxed_in": "r²SCAN+U (U = 2.5 eV on Fe)", "starting_structure": "a measured one from the Crystallography Open Database"}, "values": {"band_gap_eV": 3.76, "gap_type": "direct", "least_direct_gap_eV": 3.76, "band_gap_with_spin_orbit_eV": null, "sizes_of_the_largest_moments_within_atomic_spheres_μB": {"Gd": 6.91, "Fe": 4.08}}, "ground_state": {"method": "r²SCAN+U", "program": "dft", "energy_above_hull_meV_per_atom": 10, "band_gap_eV": 2.67, "magnetic_order": "antiferromagnetic"}, "run_times": {"this_property": ["HSE06 single point with band energies (40 atoms, 3×3×3 k-mesh, bands at 3 k-points, spin-polarised): 2.0 min on 16 vCPUs (AMD EPYC)."]}}